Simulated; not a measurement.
{"formula": "Sc6TeO12", "space_group": "R-3", "property": "point defect", "of": {"defect": "interstitial H"}, "method": {"name": "r²SCAN supercell at one k-point, searched from several starting structures in PBEsol, corrected for its size, and set against HSE06's band edges", "program": "VASP 6.6.1, with our DFT code for the band edges and the permittivity, and pydefect 0.10.1 for the correction"}, "notes": ["Charges from +1 to −1 were calculated, in a supercell of 114 atoms whose images lie 11.1 Å apart. There, at one mean-value k-point, away from Γ, VASP relaxed twelve defect structures with PBEsol, and then, with r²SCAN, the best at each charge that the defect held. A relaxation stops, often at its first step in the second functional, once it is predicted to gain under 4 meV more in the first or 8 meV in the second, and that gain is counted. One that runs out of steps may have up to 50 meV left. The size correction (after Kumagai and Oba) uses a static permittivity of 17.1 to 18.2 by axis.", "Only its likeliest places were calculated, so a lower one may have been missed. Only the nearest neighbours are listed, so longer bonds may be left out. HSE06 often makes so wide a gap too narrow, by a few tenths of an eV or, in the widest, by over 2 eV, so levels may lie further from one edge or both than is given, and one just inside the true gap may be missed. The edges' error also passes into the formation energies of charged states, and of those with a shallow or localised carrier.", "The remaining notes are on the crystal's structure and ground state.", "The gap in r²SCAN is typically 20 to 30% too narrow, by our tests."], "structure": {"cell": {"a": 9.253, "c": 8.734}, "sites": [["Sc", "18f", 0.0342, 0.2491, 0.64], ["Te", "3a", 0, 0, 0], ["O", "18f", 0.0252, 0.2182, 0.3959], ["O", "18f", 0.0286, 0.1881, 0.8821]], "relaxed_in": "r²SCAN", "starting_structure": "a calculated one from the Materials Cloud three-dimensional crystals database, as copied in the data set Massive Atomic Diversity"}, "values": {"host_band_gap_eV": 5.4, "stable_charges": [1, -1], "transition_levels": [{"charges": "+1/-1", "above_valence_band_eV": 3.83, "below_conduction_band_eV": 1.58}], "formation_energy_with_fermi_level_at_valence_band_top_eV": {"+1": -1.88, "-1": 5.77}, "formation_energy_with_fermi_level_in_mid_gap_eV": 0.82, "growth_for_these_energies": {"favours_the_defect": "most", "chemical_potentials_from_elements_at_0_K_eV": {"H": -0.72}, "in_equilibrium_with": ["elemental Te", "solid ScO(OH) from the Materials Project"]}}, "ground_state": {"method": "r²SCAN", "program": "our DFT code", "energy_above_hull_meV_per_atom": 0, "magnetic_order": "none"}, "notes_on_the_results": {"notes": ["Aligned by the mean electrostatic potential, HSE06's valence-band top lies 0.71 eV below r²SCAN's, and its conduction-band bottom 0.44 eV above r²SCAN's, whose gap is 4.26 eV with the supercell's settings. These values leave out spin–orbit coupling, which hardly changes the ground state's gap. Unless it is said below, a deep level stays put while those edges move, so its depth changes by that edge's shift.", "The level (+1/−1) takes more than one electron at once (negative U), and there the charge 0 lies 0.18 eV higher with its electron self-trapped (and its self-interaction taken out).", "At a charge of +1, it has 1 O at 0.99 Å. At a charge of −1, it has 1 O at 0.98 Å.", "The following capture's numbers are only for information, and aren't settled, since one of its two states is never stable. At a charge of 0 the defect can capture a hole from the valence-band top, which frees 4.00 eV. The atoms then move, by 1.9 amu^½ Å in mass-weighted distance, and give 1.44 eV to phonons, so the emission peaks at 2.56 eV. Of that relaxation, 0.29 eV is the correction for the cell's size, mostly for the ions' polarisation beyond it. The motion and its forces are only those within the cell. By the forces that set off that motion, the phonons' mean energy is 70 meV, and so the Huang–Rhys factor is 21. That makes the band 0.75 eV wide at half its height in the cold, and 0.80 eV at 300 K. The two states' parabolas cross 1.1 eV up, which is the classical barrier to capture without light. Any error in HSE06's gap passes into these energies. This capture is at the level (+1/0), 4.00 eV above the valence-band top and 1.40 eV below the conduction-band bottom. That isn't among the levels above, since the state at a charge of 0 misses being stable by 0.18 eV where it comes nearest. In that state the electron traps itself. 26% of its orbital is on one Te, with 58% in all on six O nearby. The Te's 6 bonds to O, of 1.91 to 1.94 Å, lengthen by between 0.06 and 0.16 Å.", "In r²SCAN the lowest state at a charge of −1 came from the proton's own structure, and lies 0.07 eV below the best from the other starting structures. From +1 to that state the H stays bonded to O, and one Te–O bond lengthens from 1.94 to 2.40 Å.", "H is bonded at −1 as it is at +1, so it isn't a hydride there, and the two electrons are on the host.", "With the Fermi level at the valence-band top, the formation energy is 2.12 eV at a charge of 0. By these runs that charge is never stable.", "H₂ and O₂ are taken as no richer than at 1000 K and 1 bar, and all else is at 0 K. Steam and hydrogen's other gaseous compounds are counted only as solids at 0 K, so in a crystal that hydrogen reduces easily the true formation energy is higher. With the Fermi level less than 1.88 eV above the valence-band top its energy is below zero, so it would form until it had pushed the Fermi level back."], "on_the_method": {"known_error": "This sort of defect wasn't checked systematically, but donors' levels deeper than 0.1 eV were 0.4 eV from measured ones on average, and anion vacancies' 0.6 eV; formation energies were 0.5 eV off for Schottky and Frenkel pairs, nearly all in halides, and a like calculation of neutral oxygen vacancies was 0.8 eV off."}}, "run_times": {"this_property": ["Our DFT code, HSE06 single point with band energies (19 atoms, 3×3×3 k-mesh, bands at 5 k-points): 76 s on 16 vCPUs (AMD EPYC).", "Our DFT code, r²SCAN single point with band energies (19 atoms, 100 k-points, bands at 4 k-points): 11 s on 4 vCPUs (AMD EPYC).", "Our DFT code, r²SCAN DFPT Γ-point phonons, permittivity and Born charges with their ground state (19 atoms, 54 k-points, further k-points of its own for the field's response): 33 s on 16 vCPUs (AMD EPYC).", "pydefect, finite-size charge corrections, 19 runs: 2 to 3 s each on 4 vCPUs, summing to 41 s.", "Its runs, timed or not, include those on the perfect crystal, and any on an element, but not those behind its hull of competing phases."]}}